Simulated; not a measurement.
{"formula": "Ba3InBi3", "space_group": "Cmce", "property": "orbital make-up of the electronic states", "method": {"name": "r²SCAN+rVV10, with Löwdin's projections of the states", "program": "our DFT code", "known_error": "In our tests on 61 crystals, our DFT code and VASP agreed within 0.05 eV on a centre and 1 point on a share nine times in ten, but another choice of orbitals often changes a share by 10 to 60% of itself, and typically moves a centre by 0.1 eV, or by 0.3 for an early metal's d and 0.7 for a metal's p."}, "notes": ["Our DFT code projects the states on free atoms' orbitals, made orthogonal by Löwdin's method, and our own script averages over energy, so counts and shares are approximate.", "A shell's centre is the mean energy of the middle 80% of its filled states, over all its element's atoms, and its marks are the means around their 10% and 90% points. Its count includes its share of the bonds, so a formally empty shell has one too.", "Energies are from the valence-band top, and states are counted down to −17 eV. A shell may have gaps between its marks, so its centre is a mean and needn't be a level. Weight in a distant band can pull a mark far out, and the centre too.", "The shares of the highest filled and the lowest empty state are means over any states that are degenerate with them. Those within 0.3 eV can differ, since a flatter band nearby can outweigh that state.", "The rest of the states lies in shells that aren't named, such as most elements' outer s, or in no orbital, as between the atoms. Most metals' empty p shells aren't projected on, so their neighbours' counts and shares take in part of that weight.", "The empty d shell of Ba is projected on for the shares, and not for the counts.", "The d shell of Ba is wide enough to take in part of the neighbours' states, so its weight in the filled states can be too high.", "These states are calculated without spin–orbit coupling, which would split Ba 5p, Bi 6p and In 5p, and could mix or swap the make-up of the band edges.", "The remaining notes are on the crystal's structure and ground state.", "The ground state's band edges weren't searched for again with spin–orbit coupling, so its gap with that may be too wide. The ground state's two gaps alone don't show whether spin–orbit coupling has inverted the bands.", "Without spin–orbit coupling, the gap in r²SCAN+rVV10 of a compound of Pb, Bi or Po can be far wider than the real one, as it is in PbTe and Bi₂Te₃.", "With spin–orbit coupling a gap in r²SCAN+rVV10 is usually too narrow, unless the bands are inverted, so it needn't be nearer the real one than the gap without."], "caution": "The crystal's structure or ground state is in some doubt; see the notes after the results.", "values": {"filled_shells": {"Ba 5p": {"electrons_per_atom": 6.0, "centre_eV": -13.82, "lower_mark_eV": -14.0, "upper_mark_eV": -13.6}, "In 5s": {"electrons_per_atom": 1.2, "centre_eV": -5.8, "lower_mark_eV": -10.6, "upper_mark_eV": -4.8}, "In 5p": {"electrons_per_atom": 2.1, "centre_eV": null, "lower_mark_eV": null, "upper_mark_eV": -1.5}, "Bi 6s": {"electrons_per_atom": 1.8, "centre_eV": -10.11, "lower_mark_eV": -11.1, "upper_mark_eV": -8.5}, "Bi 6p": {"electrons_per_atom": 4.4, "centre_eV": -1.38, "lower_mark_eV": -3.5, "upper_mark_eV": -0.5}}, "shares_within_0.3_eV_of_the_valence_band_top_percent": {"Bi 6p": 84, "Ba 5d": 12, "In 5p": 1, "the rest": 3}, "shares_within_0.3_eV_of_the_conduction_band_bottom_percent": {"Ba 5d": 56, "Bi 6p": 27, "In 5s": 9, "In 5p": 2, "Bi 6s": 1, "the rest": 5}, "shares_of_the_highest_filled_state_percent": {"Bi 6p": 91, "Ba 5d": 5, "the rest": 3}, "shares_of_the_lowest_empty_state_percent": {"Ba 5d": 59, "Bi 6p": 25, "In 5s": 10, "Bi 6s": 1, "the rest": 5}}, "structure": {"cell": {"a": 21.884, "b": 7.394, "c": 14.504}, "sites": [["Ba", "8f", 0, 0.195, 0.1431], ["Ba", "16g", 0.1749, 0.2007, 0.8719], ["In", "8d", 0.4126, 0, 0], ["Bi", "8f", 0, 0.2164, 0.3893], ["Bi", "16g", 0.1622, 0.2173, 0.6256]], "relaxed_in": "r²SCAN+rVV10", "starting_structure": "a calculated one from the Alexandria database"}, "ground_state": {"method": "r²SCAN+rVV10", "program": "our DFT code", "energy_above_hull_meV_per_atom": 5, "magnetic_order": "none"}, "notes_on_the_results": {"notes": ["Part of In 5p lies far down, among the s bands, which pull its lower mark down to −11.2 eV, and can pull its centre too, which comes out at −3.87 eV, so neither is given as a value.", "The highest energy at which Ba 5p holds most of the states is −13.69 eV, and the next band begins 2.60 eV above that.", "The remaining notes are on the crystal's structure and ground state.", "The crystal lies 5 meV per atom above another structure of this formula, one built by analogy with a form of Ba₃InAs₃, in space group Pnma."]}, "run_times": {"this_property": ["Our DFT code, r²SCAN+rVV10 single point with density of states, 2 runs (28 atoms, 48 k-points, 256-point k-mesh for the density of states): 3.6 to 4.7 min each on 16 vCPUs (AMD EPYC).", "Of these, the runs added for the analysis of the shells (methods run: r²SCAN+rVV10) used 58 vCPU-minutes.", "Of these, the runs added for the analysis of the band edges (methods run: r²SCAN+rVV10) used 75 vCPU-minutes.", "A calculation may also rest on runs that weren't added for it."]}}